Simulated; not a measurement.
{"formula": "CaCu2S2", "space_group": "P-3m1", "property": "point defect", "of": {"defect": "Tb on Ca's site"}, "method": {"name": "r²SCAN supercell at one k-point, searched from several starting structures in PBEsol, corrected for its size, and set against HSE06's band edges, with the 4f electrons of Tb held in the core, as many as Tb³⁺ has", "program": "VASP 6.6.1, with our DFT code for the band edges and the permittivity, and pydefect 0.10.1 for the correction", "known_error": "This sort of defect wasn't checked systematically, but donors' levels deeper than 0.1 eV were 0.4 eV from measured ones on average, and anion vacancies' 0.6 eV; any level at which the 4f shell of Tb gains or loses an electron is missing, and so is any charge that needs one; formation energies were 0.5 eV off for Schottky and Frenkel pairs, nearly all in halides, and a like calculation of neutral oxygen vacancies was 0.8 eV off."}, "notes": ["Charges from +1 to −1 were calculated, in a supercell of 60 atoms whose images lie 10.1 Å apart. There, at one mean-value k-point, away from Γ, VASP relaxed eleven defect structures with PBEsol, and then, with r²SCAN, the best at each charge that the defect held. A relaxation stops, often at its first step in the second functional, once it is predicted to gain under 4 meV more in the first or 8 meV in the second, and that gain is counted. One that runs out of steps may have up to 50 meV left. The size correction (after Kumagai and Oba) uses a static permittivity of 12.3 to 13.0 by axis.", "The 4f electrons of Tb are held in the core, so any band edge, level or trapping that they would bring is left out.", "The remaining notes are on the crystal's structure and ground state.", "r²SCAN puts Cu's and Ag's filled d levels too high, so such a compound's gap is typically 0.6 to 1.1 eV too narrow, and can close."], "caution": "Some of these results are doubtful; see the notes after them.", "values": {"host_band_gap_eV": 2.42, "stable_charges": [1, 0], "further_charges_may_be_stable": true, "transition_levels": [{"charges": "+1/0", "above_valence_band_eV": null, "below_conduction_band_eV": null}], "formation_energy_with_fermi_level_at_valence_band_top_eV": {"+1": -0.38, "0": null, "-1": 4.95}, "formation_energy_with_fermi_level_in_mid_gap_eV": 0.83, "growth_for_these_energies": {"favours_the_defect": "most", "chemical_potentials_from_elements_at_0_K_eV": {"Tb": -5.17, "Ca": -4.25}, "in_equilibrium_with": ["the phases into which the crystal would decompose, in its place", "elemental Cu", "solid CaS from the Materials Project", "solid Cu₃S₂ (structure by analogy)", "solid CaTbCuS₃ from OQMD"]}, "unpaired_electrons_outside_4f_shells": {"+1": 0, "0": 1}}, "structure": {"cell": {"a": 3.894, "c": 6.506}, "sites": [["Ca", "1a", 0, 0, 0], ["Cu", "2d", "1/3", "2/3", 0.3744], ["S", "2d", "1/3", "2/3", 0.7412]], "relaxed_in": "r²SCAN", "starting_structure": "a measured one from the Crystallography Open Database"}, "ground_state": {"method": "r²SCAN", "program": "our DFT code", "energy_above_hull_meV_per_atom": 17, "magnetic_order": "none"}, "notes_on_the_results": {"notes": ["Aligned by the mean electrostatic potential, HSE06's valence-band top lies 0.69 eV below r²SCAN's, and its conduction-band bottom 0.10 eV above r²SCAN's, whose gap is 1.63 eV with the supercell's settings. Unless it is said below, a deep level stays put while those edges move, so its depth changes by that edge's shift.", "It isn't known whether the defect can turn negative.", "At a charge of +1, it has 6 S at 2.77 Å and 6 Cu at 3.30 Å, where Ca had 6 S at 2.81 Å and 6 Cu at 3.31 Å. At a charge of 0 the defect has the localised electron. 48% of its orbital is on one Tb. The Tb's 6 bonds to S, of 2.77 Å, lengthen by 0.02 Å.", "These energies put the crystal 17 meV per atom above its competing phases of other formulas, which is within the functional's error, so it is taken as level with them, which narrows the chemical potentials' range or fixes them.", "These further numbers aren't settled. The distortion that traps the electron costs 0.17 eV, so that its light would peak at 2.17 eV.", "At a charge of 0 the electron is loosely trapped. In our tests such ones came out up to 1.1 eV deeper than in HSE06, so that charge's energy and levels aren't settled.", "These numbers aren't settled, and are only for information. With the Fermi level at the valence-band top, the formation energy came out at 1.96 eV at a charge of 0. A localised carrier's energy is from an orbital of the distorted cell without it, and moves with its band edge from r²SCAN to HSE06. Counted from the valence-band top, the runs put the level (+1/0) at 2.34 eV.", "With the Fermi level less than 0.38 eV above the valence-band top its energy is below zero, so it would form until it had pushed the Fermi level back.", "Only the nearest neighbours are listed, so longer bonds may be left out. HSE06 often makes so wide a gap too narrow, by a few tenths of an eV or, in the widest, by over 2 eV, so levels may lie further from one edge or both than is given, and one just inside the true gap may be missed. The edges' error also passes into the formation energies of charged states, and of those with a shallow or localised carrier.", "The remaining notes are on the crystal's structure and ground state.", "Only estimates put some other structures of this formula higher, so one may still be lower. They rest partly on a stored DFT result in our DFT code's r²SCAN+rVV10, shifted by a fit to the scale of our DFT code's r²SCAN, and partly on a structure that a learned potential relaxed, and DFT didn't."]}, "run_times": {"this_property": ["Our DFT code, r²SCAN single point (5 atoms, 144 k-points): 5 s on 4 vCPUs (AMD EPYC).", "Our DFT code, HSE06 single point with band energies (5 atoms, 144 k-points, bands at 2 k-points): 21 s on 16 vCPUs (AMD EPYC).", "Our DFT code, r²SCAN single point with band energies (5 atoms, 243 k-points, bands at 4 k-points): 5 s on 4 vCPUs (AMD EPYC).", "Our DFT code, r²SCAN DFPT Γ-point phonons, permittivity and Born charges with their ground state (5 atoms, 196 k-points, further k-points of its own for the field's response): 46 s on 4 vCPUs (AMD EPYC).", "pydefect, finite-size charge corrections, 17 runs: 2 to 3 s each on 4 vCPUs, summing to 45 s.", "Its runs, timed or not, include those on the perfect crystal, and any on an element, but not those behind its hull of competing phases."]}}